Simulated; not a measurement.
{"formula": "Sr2Zn2O2SeS", "space_group": "P3m1", "property": "point defect", "of": {"defect": "Li on Zn's site", "site": ["Zn", "1c", "2/3", "1/3", 0.2643]}, "method": {"name": "DD-RSH-CAM supercell at one k-point, with the atoms held where r²SCAN left them after a search in PBEsol, and corrected for its size", "program": "VASP 6.6.1, with our DFT code for the band gap and the permittivities, and pydefect 0.10.1 for the correction", "known_error": "Four deep acceptors' levels were 0.4 to 1.2 eV deeper than measured."}, "notes": ["Charges from +1 to −1 were calculated, in a supercell of 56 atoms whose images lie 10.5 Å apart. There, at one mean-value k-point, away from Γ, VASP relaxed eleven defect structures with PBEsol, and then, with r²SCAN, the best at each charge that the defect held. A relaxation stops, often at its first step in the second functional, once it is predicted to gain under 4 meV more in the first or 8 meV in the second, and that gain is counted. One that runs out of steps may have up to 50 meV left. The size correction (after Kumagai and Oba) uses a static permittivity of 9.2 to 10.9 by axis. Of two sites it is on the one that is lowest at a charge of −1, by 0.27 eV in PBEsol. Its other charges were started only there, and on another site its levels may differ.", "Only the nearest neighbours are listed, so longer bonds may be left out.", "In our tests on nine oxides of Zn, Cd or main-group metals, DD-RSH-CAM's gap was always wider than the measured one, by 0.7 eV on average. So this gap may be too wide, and levels may lie nearer one edge or both than is given.", "The remaining notes are on the crystal's structure and ground state.", "The gap in r²SCAN is typically 20 to 30% too narrow, by our tests."], "structure": {"cell": {"a": 3.968, "c": 11.684}, "sites": [["Sr", "1a", 0, 0, 0], ["Sr", "1b", "1/3", "2/3", 0.4887], ["Zn", "1c", "2/3", "1/3", 0.2643], ["Zn", "1c", "2/3", "1/3", 0.7754], ["O", "1c", "2/3", "1/3", 0.4257], ["O", "1c", "2/3", "1/3", 0.9369], ["Se", "1a", 0, 0, 0.6931], ["S", "1b", "1/3", "2/3", 0.1945]], "relaxed_in": "r²SCAN", "starting_structure": "a calculated one from the Open Quantum Materials Database"}, "values": {"host_band_gap_eV": 3.99, "stable_charges": [0, -1], "further_charges_may_be_stable": true, "transition_levels": [{"charges": "0/-1", "above_valence_band_eV": 0.78, "below_conduction_band_eV": 3.22}]}, "ground_state": {"method": "r²SCAN", "program": "our DFT code", "energy_above_hull_meV_per_atom": 3, "magnetic_order": "none"}, "notes_on_the_results": {"notes": ["VASP then ran DD-RSH-CAM on three of the defect's structures and on the perfect cell, with the atoms held. Those are the states that were stable in r²SCAN or might become so, and the hybrid hasn't tested any other charge. The valence-band top is the perfect cell's highest level, moved by r²SCAN's step from its k-point to the true top, and the gap of 4.0 eV is DD-RSH-CAM's by our DFT code. DD-RSH-CAM's share of exact exchange falls from 100% at short range to 22% at long range, which is the inverse of the crystal's electronic permittivity, and is half way between at 0.4 Å.", "As the Fermi level rises through the gap, the defect's charge goes from 0 to −1. (0/−1) lies 0.78 eV above the valence-band top and 3.22 eV below the conduction-band bottom. No positive state was found to be stable in the gap (but no starting structure put a second hole into the first one's distortion).", "Counting from the valence-band top, the study from r²SCAN's energies, in HSE06's gap of 3.1 eV, has (0/−1) at 0.40 eV. That puts (0/−1) 2.70 eV below HSE06's conduction-band bottom. That study's energy at a charge of 0 isn't plain r²SCAN's, whose self-interaction tends to spread a carrier. The trapped hole's energy is taken from its orbital, as calculated in the same structure without that carrier.", "At a charge of −1, it has 1 O at 1.83 Å and 3 S at 2.57 Å, where Zn had 1 O at 1.89 Å and 3 S at 2.43 Å. At a charge of 0, with one unpaired electron and 91% of the atoms' spin on one O, it has 1 O at 1.92 Å and 3 S at 2.45 to 2.51 Å, where Zn had 1 O at 1.89 Å and 3 S at 2.43 Å.", "With self-interaction taken out, the study in r²SCAN traps a hole 0.40 eV from the valence-band top, at a charge of 0. Methods can differ by half an eV or more on such a carrier, even on one structure."]}, "run_times": {"this_property": ["Our DFT code, r²SCAN DFPT permittivity and Born charges with their ground state (8 atoms, 144 k-points, further k-points of its own for the field's response): 23 s on 16 vCPUs (AMD EPYC).", "Our DFT code, RPA@r²SCAN dielectric matrix at one q-point with its ground state (8 atoms, 4 k-points, 665 empty bands, 150 eV screening cutoff): 10 s on 16 vCPUs (AMD EPYC).", "Our DFT code, DD-RSH-CAM single point (8 atoms, 72 k-points): 36 s on 16 vCPUs (AMD EPYC).", "Our DFT code, r²SCAN single point (8 atoms, 72 k-points): 7 s on 4 vCPUs (AMD EPYC).", "Our DFT code, HSE06 single point (8 atoms, 72 k-points): 36 s on 16 vCPUs (AMD EPYC).", "Our DFT code, r²SCAN single point with band energies (8 atoms, 144 k-points, bands at 4 k-points): 7 s on 4 vCPUs (AMD EPYC).", "Our DFT code, r²SCAN DFPT Γ-point phonons, permittivity and Born charges with their ground state (8 atoms, 144 k-points, further k-points of its own for the field's response): 40 s on 16 vCPUs (AMD EPYC).", "pydefect, finite-size charge corrections, 18 runs: 2 to 3 s each on 4 vCPUs, summing to 40 s.", "Its runs, timed or not, include those on the perfect crystal, and the semilocal search for the defect's structures."]}}